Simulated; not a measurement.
{"formula": "PdPtSe4", "space_group": "C2/m", "property": "Bader charges", "method": {"name": "r²SCAN+rVV10, with Bader's analysis of the density", "program": "our DFT code", "known_error": "In our tests on over 100 crystals, our DFT code's and VASP's mean charges of an element differed by 0.01 e in the median, and by about 0.3 e at most, in perchlorates, where our DFT code's match a calculation with all the electrons."}, "notes": ["A Bader charge is not an oxidation state: in a salt it's usually smaller, and in an alloy it also counts how the atoms share the space.", "Our own script averages the atoms' charges, and gives any maximum of the density on a bond between two like atoms of a non-metal or metalloid to those atoms.", "Electrons between the atoms, as in an electride, count as an atom's unless the density has a maximum there.", "The values leave out spin–orbit coupling."], "values": {"mean_charges_e": {"Pd": 0.28, "Pt": 0.15, "Se": -0.11}, "mean_basin_volumes_Å3": {"Pd": 15.9, "Pt": 17.9, "Se": 22.0}}, "structure": {"cell": {"a": 11.949, "b": 3.747, "c": 6.486, "beta": 122.83}, "sites": [["Pd", "2a", 0, 0, 0], ["Pt", "2d", 0, 0.5, 0.5], ["Se", "4i", 0.1276, 0, 0.4619], ["Se", "4i", 0.3699, 0, 0.0383]], "relaxed_in": "r²SCAN+rVV10", "starting_structure": "a calculated one from the Alexandria database"}, "ground_state": {"method": "r²SCAN+rVV10", "program": "our DFT code", "energy_above_hull_meV_per_atom": 3, "magnetic_order": "none"}, "run_times": {"this_property": ["Our DFT code, r²SCAN+rVV10 single point with Bader charges (6 atoms, 864 k-points): 13 s on 16 vCPUs (AMD EPYC)."]}}